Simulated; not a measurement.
{"property": "adsorption energy", "adsorbate": "S", "adsorbate_name": "sulfur atom", "adsorbate_formula": "S", "surface": "bare Ir(111)", "series": ["Adsorption of single atoms on bare Ir(111), changing the element", "Adsorption of S on the close-packed faces of bare metals, changing the metal"], "definition": "The energy of the slab with one adsorbate, less those of the relaxed clean slab and the free adsorbate, so that a negative one means binding. It has no zero-point, thermal or spin–orbit term.", "method": "Plane-wave PAW DFT, with a dipole correction and Gaussian smearing of 0.2 eV, extrapolated to none. r²SCAN+rVV10 relaxed the slabs at a cutoff of 570 eV with a shifted 2×2 mesh, and their energies are single points with a shifted 3×3 mesh. rev-vdW-DF2, vdW-DF2 and RPBE each relaxed the lowest structure and its references again, with no search of its own (so a looser form may be lower in it) and with the slab scaled to its own lattice, at 510 eV (570 for vdW-DF2). The free adsorbate is in a box, at Γ with 0.01 eV of smearing. The DFT code's cutoffs are the middle of a smooth edge, and its single points have its search for lower electronic states. The slab's runs have no spin, and that with the adsorbate was tested for a magnetic state.", "slab": "The slab was cut from the bulk crystal, with 4 atomic layers. The lowest 2 are held at the bulk's places. Its cell has 64 Ir, and one adsorbate on one side, which is 0.98 per nm².", "search": "The learned potential PET-MAD with D3 and another learned potential proposed poses from 128 starts and 8 further moves. DFT took a few steps in 2 trials, and went on to relax 2. The search didn't look for reactions with the surface or for sites beneath it, which may lie lower. Starts were put in contact, so a barrier may lie between the gas and a structure here.", "known_errors": "Against 21 measured energies of atoms, CH₃, CO and NO on late transition metals, most at a higher coverage than ours, r²SCAN+rVV10 failed our check. It missed them by 0.55 eV on average (23% of their mean), always binding too strongly, and changes between like cases by 0.14 eV (38%). The other methods' errors in the energies were 20% in rev-vdW-DF2, 8% in vdW-DF2 and 8% in RPBE. For CO and NO alone r²SCAN+rVV10's error was 51%, and it put CO on another site on 4 of 5 metals where it is measured on top. None of those adsorbates had S. Against the RPA on its own structures, on Cu, Ru, Mo and TiN, r²SCAN+rVV10 bound molecules more strongly by 0.42 eV on average (44%, in 38 cases), and atoms and radicals by 0.45 eV (12%, in 17). rev-vdW-DF2 did so by 21% and 13%. In 70 random cases, two searches that were at least as thorough as this one differed by over 0.05 eV in five (by up to 1.2 eV, or about 50%), and in a sixth only one of them found a minimum with the molecule whole. So a lower structure is missed in a few per cent or more. In 25 cases, 1.3 to 2 times the area moved the energy by 0.02 eV on average (1%), and 0.19 at most. On ten metallic faces two more held layers moved CO's and O's energies by 0.06 eV on average (2%), and by 0.13 at most. ", "adsorption_energy_eV": {"r²SCAN+rVV10": -5.65, "rev-vdW-DF2": -5.49, "vdW-DF2": -4.51, "RPBE": -4.91}, "in_r²SCAN+rVV10": {"geometry": {"about": "A bond here is a distance within 0.4 Å of the sum of two covalent radii, or 0.3 Å with H.", "binding": "It is bonded to 3 Ir of the surface, in a hollow with no atom of the next layer beneath it.", "bonds_to_the_surface": {"adsorbate S to surface Ir": {"ang": [2.29, 2.29, 2.29], "bond_index_ICOBI": [0.55, 0.56, 0.55]}}, "height_of_its_lowest_S_over_the_outermost_Ir_ang": 1.69, "largest_move_in_the_slab_but_for_H_ang": {"Ir": 0.1}, "shortest_distance_to_its_periodic_images_ang": 10.84}, "parts_of_the_energy_eV": {"straining_the_slab": 0.18, "joining_the_two_in_those_shapes": -5.83}, "rVV10's_term_within_the_whole_eV": -0.22, "bader_charges_e": {"net_on_the_adsorbate's_atoms": -0.25, "at_its_closest_bonds_before_and_after": {"surface Ir": [-0.07, 0.03]}}, "work_function_clean_and_covered_eV": [5.63, 5.51], "d_band_centre_of_the_clean_site_from_the_fermi_level_eV": {"Ir": -2.32}, "moments_muB": {"free_adsorbate": 2.0, "clean_slab": 0.0, "slab_with_the_adsorbate": 0.0, "of_which_on_the_adsorbate_by_hirshfeld": 0.0}, "vibrations": {"about": "Harmonic and unscaled. The slab is fixed but for atoms bonded to the adsorbate (unless 6.5 or more times as heavy as their partner), so some modes are partly the slab's. The zero-point change is with all of it fixed. The adsorbed list has only modes with over 12% of their kinetic energy on the adsorbate. Modes against the surface are rough, and those under 100 cm⁻¹ aren't listed.", "adsorbed_per_cm": [391], "change_of_zero_point_energy_on_adsorption_eV": 0.06}, "other_relaxed_structures": [{"binding": "It is bonded to 3 Ir of the surface, in a hollow with an atom of the next layer beneath it.", "closest_bonds": ["adsorbate S to surface Ir, 2.28 Å", "adsorbate S to surface Ir, 2.28 Å"], "energy_from_the_same_zero_eV": -5.54}], "structure": {"about": "In Å, from the slab's nearest atom, with z along the outward normal.", "cell_ang": [[10.844, 0.0, 0.0], [-5.422, 9.391, 0.0], [0.0, 0.0, 24.0]], "adsorbate": ["S -1.39 -0.80 1.63"], "nearest_atoms_of_the_slab": ["Ir 0.00 0.00 0.00", "Ir -1.39 -2.41 0.00", "Ir -2.79 0.01 0.01", "Ir -1.40 2.38 -0.07", "Ir -4.15 -2.39 -0.08", "Ir 1.36 -2.39 -0.07", "Ir -1.39 0.76 -2.24", "Ir -2.74 -1.58 -2.24", "Ir -0.04 -1.58 -2.24", "Ir 1.32 2.33 -0.08"]}}, "as_the_other_functionals_relaxed_it": {"rev-vdW-DF2": {"lattice_longer_by_percent": 0.6, "bond_from_its_S_to_Ir_ang": 2.31}, "vdW-DF2": {"lattice_longer_by_percent": 4.0, "bond_from_its_S_to_Ir_ang": 2.36}, "RPBE": {"lattice_longer_by_percent": 1.4, "bond_from_its_S_to_Ir_ang": 2.31}}, "orbital_levels_from_the_vacuum_eV": {"about": "An empty level within 1.2 eV of the vacuum is left out.", "r²SCAN+rVV10": {"free_adsorbate": {"highest_filled": -6.37, "lowest_empty": -5.07}}}, "runs_below": "They are those on the slab with its adsorbate, and any that ran out of memory. The references' had like inputs, and are left out with their warnings. The first steps were stopped after six on purpose, which the DFT code can call a failure.", "run_times": ["relaxations with a learned potential, and not DFT (65 atoms): 5 s on one shared H100.", "search for poses with the learned potential PET-MAD-S 1.6.0 and D3 (65 atoms): 247 s on 16 vCPUs (Intel Xeon).", "r²SCAN+rVV10 first steps from several poses in the DFT code (65 atoms): 195 s on 8 vCPUs (AMD EPYC).", "r²SCAN+rVV10 forces at displaced structures, for vibrations, in the DFT code (65 atoms): 2,959 s on 8 vCPUs (Intel Xeon).", "r²SCAN+rVV10 single point (65 atoms): 767 s on 16 vCPUs (AMD EPYC).", "r²SCAN+rVV10 single point (65 atoms): 284 s on 8 vCPUs (AMD EPYC).", "rev-vdW-DF2 relaxation (65 atoms): 162 s on 8 vCPUs (Intel Xeon).", "rev-vdW-DF2 single point (65 atoms): 83 s on 8 vCPUs (AMD EPYC).", "vdW-DF2 relaxation (65 atoms): 134 s on 8 vCPUs (AMD EPYC).", "vdW-DF2 single point (65 atoms): 82 s on 8 vCPUs (AMD EPYC).", "RPBE relaxation (65 atoms): 117 s on 8 vCPUs (Intel Xeon).", "RPBE single point (65 atoms): 146 s on 8 vCPUs (Intel Xeon)."]}